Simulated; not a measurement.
{"formula": "LaMn2CmO6", "space_group": "Pmc2_1", "property": "effective masses", "method": {"name": "r²SCAN+U without spin–orbit coupling or phonons, as the bare bands' conductivity masses, averaged over each edge's carriers at 300 K", "program": "The DFT code and BoltzTraP2 26.3.1", "known_error": "We have no test on magnets or on f bands, whose masses depend strongly on the functional and the U."}, "notes": ["A carrier's mass is the harmonic mean over directions.", "The distance to the next band is the least at one k-point, among the states within 0.1 eV of the edge.", "A density-of-states mass is that of one band with both spins which would hold as many carriers.", "The moments are held in their order, which a real crystal may have lost at 300 K. Another order, even of nearly the same energy, can halve or double a heavy mass.", "These masses can depend strongly on the U, and with the same U two codes differed by a quarter in one of our tests. Real carriers in such a crystal may hop as small polarons, which are left out.", "In reality an actinide's 5f bands are much changed by spin–orbit coupling and by correlation, which are left out, so the figures for any edge that is made of them are only a rough guide.", "Coordinates of k are in the reciprocal axes of the conventional cell.", "The remaining notes are on the crystal's structure and ground state.", "Nearly all the compounds of Cm from which the hull is built are copies of like elements' compounds, so a missing competing phase is likelier than usual.", "In our tests on oxides, the gap in r²SCAN with a U missed measured ones by 0.5 eV on average, and was about as often too wide as too narrow.", "r²SCAN+U can choose the wrong magnetic order, or give one to a crystal that really has none."], "caution": "Some of these results are doubtful; see the notes after them.", "structure": {"cell": {"a": 7.634, "b": 5.47, "c": 5.829}, "sites": [["La", "2a", 0, 0.2387, 0], ["Mn", "4c", 0.2535, 0.2483, 0.4401], ["Cm", "2b", 0.5, 0.2641, 0.8698], ["O", "2a", 0, 0.329, 0.4247], ["O", "2b", 0.5, 0.1534, 0.4674], ["O", "4c", 0.2105, 0.0343, 0.755], ["O", "4c", 0.2992, 0.4676, 0.1262]], "relaxed_in": "r²SCAN+U (U = 1.7 eV on Mn)", "starting_structure": "a guess, made by putting other elements into another crystal's structure, with its cell estimated from like compounds, by learned potentials and a fit to DFT's volumes"}, "values": {"electron_mass_mₑ": 1.0, "electron_masses_by_direction_mₑ": {"along a": 0.46, "along b": 2.6, "along c": 3.2}, "electron_density_of_states_mass_mₑ": 1.1, "effective_density_of_conduction_states_at_300_K_per_cm3": 2.7e+19, "conduction_bottom_at": "Γ", "distance_to_the_next_conduction_band_of_its_spin_eV": 1.16, "distance_to_the_conduction_bottom_of_the_other_spin_eV": 2.15, "hole_mass_mₑ": 2.4, "hole_masses_by_direction_mₑ": {"along a": 2.1, "along c": 2.4, "along b": 2.8}, "hole_density_of_states_mass_mₑ": 2.7, "effective_density_of_valence_states_at_300_K_per_cm3": 1.1e+20, "valence_top_at": "near k = (0, 0.25, 0)", "distance_to_the_next_valence_band_of_its_spin_eV": 0.55, "distance_to_the_valence_top_of_the_other_spin_eV": 1.08}, "ground_state": {"method": "r²SCAN+U", "program": "dft", "energy_above_hull_meV_per_atom": 5, "magnetic_order": "ferrimagnetic"}, "notes_on_the_results": {"notes": ["The gap of these bands, 0.13 eV, is well under HSE06's, 1.45, so their edges may be other states than the real ones, or have other shapes.", "The real crystal may be a metal, without these band edges."]}, "run_times": {"this_property": ["r²SCAN+U single point with band energies, 7 runs (20 atoms, 392 k-points, spin-polarised): from 3.7 min (bands at 240 k-points) to 6.2 min (bands at 320 k-points) on 16 vCPUs (Intel Xeon), summing to 33 min.", "BoltzTraP2, band interpolation and Boltzmann transport (20 atoms, 5 bands, 555 irreducible k-points): 13 s on 4 vCPUs (AMD EPYC).", "Together these used 8.8 vCPU-hours."]}}